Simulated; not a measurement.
{"formula": "ScPd3Sn2", "space_group": "Cmmm", "property": "Mössbauer parameters", "of": {"nucleus": "119Sn"}, "method": {"name": "r²SCAN", "program": "dft", "known_error": "In our tests its isomer shifts missed 27 measured ones by 0.12 mm/s on average, and its splittings were typically a quarter off, and too large for tin(II)."}, "notes": ["The parameters are for atoms at rest. Velocities are for the γ ray of 23.87 keV. The splitting has the sign of eQVzz, for the excited level's tabulated quadrupole moment Q of −132 mb (Stone, IAEA, INDC(NDS)-0833, 2021). A site's number counts its element's sites in the structure's order.", "The isomer shift is against CaSnO₃ or SnO₂, from the density at the nucleus by a straight line that is fitted to the measured shifts of 27 sites. How well it ranks similar crystals hasn't been tested.", "Spin–orbit coupling is left out, which can move the gradients at and beside Sn. In our tests it moved some heavy elements' by next to nothing, and Bi's in Bi₂Se₃ by over half."], "structure": {"cell": {"a": 4.748, "b": 14.157, "c": 6.456}, "sites": [["Sc", "4i", 0, 0.1625, 0], ["Pd", "4k", 0, 0, 0.2396], ["Pd", "8n", 0, 0.3273, 0.2322], ["Sn", "2b", 0.5, 0, 0], ["Sn", "2c", 0.5, 0, 0.5], ["Sn", "4j", 0, 0.1682, 0.5]], "relaxed_in": "r²SCAN", "starting_structure": "a calculated one from the Alexandria database"}, "values": {"sites": {"Sn1": {"isomer_shift_mm_per_s": 1.54, "quadrupole_splitting_mm_per_s": -1.18, "Vzz_1e21_V_per_m2": 14.2, "asymmetry": 0.16, "Vzz_axis": "along c"}, "Sn2": {"isomer_shift_mm_per_s": 2.4, "quadrupole_splitting_mm_per_s": -0.36, "Vzz_1e21_V_per_m2": 4.3, "asymmetry": 0.03, "Vzz_axis": "along b"}, "Sn3": {"isomer_shift_mm_per_s": 2.0, "quadrupole_splitting_mm_per_s": 1.4, "Vzz_1e21_V_per_m2": -16.6, "asymmetry": 0.29, "Vzz_axis": "along c"}}, "mean_isomer_shift_mm_per_s": 1.98}, "ground_state": {"method": "r²SCAN", "program": "dft", "energy_above_hull_meV_per_atom": 124, "magnetic_order": "none"}, "notes_on_the_results": {"notes": ["At Sn2, a coarser mesh of k-points changes the quadrupole splitting by 0.02 mm/s.", "By Löwdin's projections, Sn1's valence shell holds 1.34 s and 2.93 p electrons, of which the p orbital along the axis of Vzz holds 0.81 electrons, and the two across it 1.06 each on average; Sn2's valence shell holds 1.55 s and 2.55 p electrons, of which the p orbital along the axis of Vzz holds 0.84 electrons, and the two across it 0.85 each on average; Sn3's valence shell holds 1.47 s and 2.80 p electrons, of which the p orbital along the axis of Vzz holds 1.12 electrons, and the two across it 0.84 each on average. These counts move charge from anions to cations, so they compare only between sites with like neighbours, and to about 0.03 electron. In our tests such counts followed large changes of a gradient, but not always those of about 10%. In a few test crystals an s electron was worth about +3.6 mm/s of shift, and a p electron −0.4."]}, "run_times": {"this_property": ["r²SCAN single point with electric field gradients, 2 runs (12 atoms): 7 s (432 k-points) and 21 s (900 k-points) on 16 vCPUs.", "r²SCAN single point (12 atoms, 432 k-points): 13 s on 16 vCPUs (AMD EPYC).", "Together these used 11 vCPU-minutes."]}}